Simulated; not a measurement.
{"formula": "MnRh3H4", "space_group": "Pm-3m", "property": "plasma frequency and Fermi velocity", "method": {"name": "r²SCAN", "program": "The DFT code and BoltzTraP2 26.3.1", "known_error": "In our tests on 28 metals, its plasma frequencies missed the measured ones by 13% in the median and were mostly too high, most of all in the magnets Fe and FeSn, at 1.7 and 2.6 times the measured."}, "notes": ["BoltzTraP2 interpolated the bands from 280 irreducible k-points. The sums over the Fermi surface are at 300 K, without spin–orbit coupling. The plasma frequency is Drude's, unscreened. All electrons are taken to have one mean free path λ, which isn't calculated. Correlations that make electrons heavier are left out.", "These are the figures of the magnetic order that is given, and can change much with that order.", "The remaining notes are on the crystal's structure and ground state.", "r²SCAN can give a metal moments that are too large, or that the real one lacks, and can choose the wrong order."], "values": {"plasma_frequency_eV": 4.43, "rms_fermi_velocity_1e5_m_per_s": 4.95, "resistivity_times_mean_free_path_1e-16_ohm_m2": 13.9, "spin_polarisation_of_current_percent": 20}, "structure": {"cell": {"a": 4.013}, "sites": [["Mn", "1a", 0, 0, 0], ["Rh", "3c", 0, 0.5, 0.5], ["H", "1b", 0.5, 0.5, 0.5], ["H", "3d", 0.5, 0, 0]], "relaxed_in": "r²SCAN", "starting_structure": "a calculated one from the Alexandria database"}, "ground_state": {"method": "r²SCAN", "program": "dft", "energy_above_hull_meV_per_atom": 0, "magnetic_order": "ferromagnetic"}, "notes_on_the_results": {"notes": ["The mean plasma frequency is 3.42 eV for the majority spin and 2.81 eV for the minority spin, which add in squares. In these sums the two spins have 0.14 and 0.10 states per eV and atom, with root-mean-square velocities of 5.04 and 4.83 × 10⁵ m/s. With one relaxation time, the current's spin polarisation is 20%, in favour of the majority spin."]}, "run_times": {"this_property": ["r²SCAN single point with band energies, 2 runs (8 atoms, 1,372 k-points, spin-polarised): 19 s (bands at 55 k-points) and 25 s (bands at 140 k-points) on 4 vCPUs (Intel Xeon).", "r²SCAN single point with band energies, 3 runs (8 atoms, 1,372 k-points, spin-polarised): from 10 s to 15 s (both of those: bands at 320 k-points) on 16 vCPUs, summing to 37 s.", "BoltzTraP2, band interpolation and Boltzmann transport, 3 runs (8 atoms, 13 bands): from 18 s (55 irreducible k-points) to 25 s (280 irreducible k-points) on 4 vCPUs (AMD EPYC), summing to 65 s.", "Together these used 17 vCPU-minutes."]}}